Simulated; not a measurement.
{"formula": "TiAuIn2", "space_group": "P4/mmm", "property": "magnetic ground state among collinear orders", "method": {"name": "r²SCAN", "program": "dft", "known_error": "On metals with no moment on V to Ni or in an f shell in our tests, it told rightly whether a magnet has a net moment or is an antiferromagnet in 4 of 7, gave moments to 7 of 18 that have no magnetic order, and made weak magnets' moments several times too large. Its competing phases and elements may have used any of our builds. Put on one zero, their energies agreed within 0.13 meV per atom in nine of ten, but about one magnetic run in fifty ended in another state."}, "notes": ["The moments are spins alone, and a site's is that within a sphere whose radius is about 0.4 of its atom's shortest bond.", "The values with spin–orbit coupling rest on a further run, with no atom moved and the spins started along c. All the others leave it out."], "caution": "Some of these results are doubtful; see the notes after them.", "structure": {"cell": {"a": 4.346, "c": 4.083}, "sites": [["Ti", "1a", 0, 0, 0], ["Au", "1c", 0.5, 0.5, 0], ["In", "2e", 0, 0.5, 0.5]], "relaxed_in": "r²SCAN", "starting_structure": "a calculated one from the Alexandria database"}, "values": {"magnetic_order": "antiferromagnetic", "kind_of_order_is_decided_in_this_method": true, "net_moment_μB_per_formula_unit": 0.0, "site_moments_μB": {"Ti": [0.86, -0.86]}, "with_spin_orbit": {"sizes_of_spin_moments_μB": {"Ti": 0.82}}, "without_it_on_the_same_k_points": {"sizes_of_spin_moments_μB": {"Ti": 0.88}}, "list_of_orders": [{"order": "the ground state's order (spins opposed in all of the Ti–Ti pairs at 4.33 Å)", "energy_meV_per_magnetic_atom": -12.9}, {"order": "parallel spins (0.4 μB on Ti)", "energy_meV_per_magnetic_atom": -5.6}, {"order": "no moments", "energy_meV_per_magnetic_atom": 0}]}, "ground_state": {"method": "r²SCAN", "program": "dft", "energy_above_hull_meV_per_atom": 57}, "notes_on_the_results": {"notes": ["By their coarse meshes of k-points, the list's energies can be several meV off.", "Spins are parallel out to 4.08 Å, and opposed in all of the Ti–Ti pairs at 4.35 Å and in all at 5.96 Å. The spins form alternating (110) layers, 3.1 Å apart. Only some starts reach its moments, and DFT often gives such a metal moments that the real one lacks, so this one's may not be real.", "This is the lowest state found from nine collinear starts. The list's distances and energies, per Ti, are from rougher runs with fewer k-points, on the structure relaxed from parallel spins. With the two compared states relaxed and with the full k-points, this state lies 12.2 meV per Ti below the state without moments."]}}